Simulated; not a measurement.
{"formula": "Y6MnSi2S14", "space_group": "P3", "property": "refractive index and optical absorption", "method": {"name": "r²SCAN by independent particles, moved to HSE06's gap, without excitons, local fields, phonons or spin–orbit coupling", "program": "dft", "known_error": "We have no test on magnets, and in our tests on 54 other crystals with direct gaps over 1.2 eV, it missed the refractive index measured below the gap by 3% on average."}, "notes": ["In a magnet one shift for all transitions is crude, and those within an ion's own shell, which colour many such crystals, are missing.", "The onsets share the error of HSE06's gap. In our tests on eight chalcogenides of divalent manganese, HSE06 missed the measured gap by 0.3 eV on average, and was about 1 eV too narrow in the one oxide.", "The remaining notes are on the crystal's structure and ground state.", "r²SCAN can choose the wrong magnetic order, or give one to a crystal that really has none."], "caution": "Some of these results are doubtful; see the notes after them.", "structure": {"cell": {"a": 9.864, "c": 5.675}, "sites": [["Y", "3d", 0.1296, 0.3573, 0], ["Y", "3d", 0.3586, 0.229, 0.5053], ["Mn", "1a", 0, 0, 0.2815], ["Si", "1b", "1/3", "2/3", 0.4115], ["Si", "1c", "2/3", "1/3", 0.9192], ["S", "1b", "1/3", "2/3", 0.7812], ["S", "1c", "2/3", "1/3", 0.2883], ["S", "3d", 0.0909, 0.2503, 0.527], ["S", "3d", 0.1066, 0.5841, 0.2637], ["S", "3d", 0.2498, 0.1569, 0.0433], ["S", "3d", 0.5222, 0.1069, 0.77]], "relaxed_in": "r²SCAN", "starting_structure": "a calculated one from the Materials Project"}, "values": {"refractive_index_at_long_wavelengths": 2.5, "electronic_permittivity": 6.26, "refractive_index_at_589_nm": 2.64, "refractive_index_at_589_nm_by_polarisation": {"across c": 2.64, "along c": 2.63}, "birefringence_at_long_wavelengths": 0.001, "birefringence_at_589_nm": 0.007, "abbe_number": null, "onset_of_direct_absorption_at_1_per_μm_eV": 2.69, "onset_above_band_gap_eV": 0.15, "onset_of_direct_absorption_at_10_per_μm_eV": 3.78, "direct_absorption_at_589_nm_per_μm": 0, "efficiency_of_an_ideal_solar_cell_0.5_μm_thick_by_direct_absorption_percent": 8.1}, "ground_state": {"method": "r²SCAN", "program": "dft", "energy_above_hull_meV_per_atom": 0, "magnetic_order": "antiferromagnetic"}, "notes_on_the_results": {"notes": ["Every transition is moved up by 0.85 eV, which makes the least direct gap 2.61 eV, as in HSE06. The band gap in HSE06 is 2.54 eV, and without phonons nothing is absorbed between the two.", "The transition across r²SCAN's least direct gap is weak: its Kane energy 2|p|²/m is 0.09 eV, as a mean over polarisations (0.14 across c and 0.00 along c). The first transition at that point whose mean Kane energy is 1 eV or more lies 1.77 eV higher.", "Some polarisation reaches 1 per μm at 2.64 eV, and at 2.80 eV all of them do, a spread of 0.17 eV. By axis, it is first reached at 2.65 eV across c and 2.80 eV along c.", "Up to 10 eV, the mean ε₂, smoothed, has a peak of 11 at 6.4 eV.", "The mean index rises by 0.1354 from 656 to 486 nm, for an Abbe number of 12.1, which doesn't count, since the crystal absorbs at or near those wavelengths.", "Sunlight (AM1.5G) offers 5.7 mA/cm² above the band gap of 2.54 eV, of which a film 500 nm thick on a mirror, with no reflection at its front, absorbs 3.9 by direct transitions. With only the radiative loss of a perfect absorber with that gap, a film's efficiency would be 8.1%.", "The order of its spins splits polarisations that the given structure makes alike, so the spread of the onsets is unsure, and the birefringence may owe something to that order.", "The remaining notes are on the crystal's structure and ground state.", "Without a U, the gap in r²SCAN of a compound with moments on an open d shell can be several times too narrow."]}, "run_times": {"this_property": ["HSE06 single point with band energies (46 atoms, 8 k-points, bands at 7 k-points, spin-polarised): 4.0 min on 32 vCPUs (AMD EPYC).", "r²SCAN single point with independent-particle optics (46 atoms, 64 k-points, 251 empty bands, spin-polarised): 3.3 h on 32 vCPUs (AMD EPYC).", "r²SCAN single point with independent-particle optics (46 atoms, 64 k-points, 1 k-point for the optics, 144 empty bands, spin-polarised): 6.2 min on 16 vCPUs (AMD EPYC).", "Together these used 110 vCPU-hours."]}}